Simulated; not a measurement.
{"formula": "La2IrPdAu", "space_group": "P4/nmm", "property": "Bader charges", "method": {"name": "r²SCAN, with Bader's analysis of the density", "program": "our DFT code", "known_error": "In our tests on over 100 crystals, our DFT code's and VASP's mean charges of an element differed by 0.01 e in the median, and by about 0.3 e at most, in perchlorates, where our DFT code's match a calculation with all the electrons."}, "notes": ["A Bader charge is not an oxidation state: in a salt it's usually smaller, and in an alloy it also counts how the atoms share the space.", "Our own script averages the atoms' charges, and gives any maximum of the density on a bond between two like atoms of a non-metal or metalloid to those atoms.", "Electrons between the atoms, as in an electride, count as an atom's unless the density has a maximum there.", "The values leave out spin–orbit coupling."], "values": {"mean_charges_e": {"La": 1.52, "Ir": -1.66, "Pd": -0.38, "Au": -1.01}, "mean_basin_volumes_Å3": {"La": 21.7, "Ir": 32.8, "Pd": 18.7, "Au": 26.4}}, "structure": {"origin_choice": 2, "cell": {"a": 4.281, "c": 13.235}, "sites": [["La", "2c", 0.25, 0.25, 0.1796], ["La", "2c", 0.25, 0.25, 0.6097], ["Ir", "2c", 0.25, 0.25, 0.3843], ["Pd", "2a", 0.75, 0.25, 0], ["Au", "2c", 0.25, 0.25, 0.8624]], "relaxed_in": "r²SCAN", "starting_structure": "a calculated one from the Alexandria database"}, "ground_state": {"method": "r²SCAN", "program": "our DFT code", "energy_above_hull_meV_per_atom": 79, "magnetic_order": "none"}, "run_times": {"this_property": ["Our DFT code, r²SCAN single point with Bader charges (10 atoms, 384 k-points): 24 s on 4 vCPUs (Intel Xeon)."]}}